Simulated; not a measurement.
{"film": "amorphous Sn–Zn oxide (Sn:Zn = 2:1)", "defect": "one added H", "series": "Added H atoms in amorphous Sn–Zn oxide (Sn:Zn = 2:1), from site to site", "method": "Plane-wave PAW DFT in our DFT code, at the one k-point (¼, ¼, ¼) and at the film's own fixed lattice. r²SCAN found the structures, with the middle of a smooth cutoff at 330 eV in the searches and then at 540 eV. HSE06, DD-PBE0 and HISS are single points at those structures, at 510 eV. DD-PBE0 has 1/ε∞ = 0.261 of exact exchange, by the film's calculated ε∞, and HISS is a double range-separated hybrid. An even number of electrons was relaxed without spin, and then tested for a lower magnetic state in r²SCAN, but in the hybrids only at saddles with a narrow gap. \"HSE06, relaxed\" is no single point, but has each structure converged again in HSE06. At each charge DFT relaxed starting structures about the site, and for a full shell that stayed there a learned potential proposed more. The lowest form at the site was taken, which needn't be the lowest in the cell. Where hops were searched, it then settled, step by step, into any lower minimum that it reaches with its electrons kept, either over less than 0.2 eV or, if that minimum is no hop away, by a way no higher than its lowest hop. Values are for the settled form unless they say otherwise. H was searched throughout one sphere, of radius 3.5 Å about an O, so its forms lie at different places. At +1 it's a hydroxyl. At −1 it was searched as H⁻ on metal, and separately as a hydroxyl beside two electrons that metals trap within 4.2 Å of the H, and a level takes the lower of those in each method unless it says otherwise. That second search mostly began by drawing two metals together as the O between them made way, or by making room for a lone pair on any Sn, Sb or Ge. It had no learned potential, hops or settling, so how fast its form arises is unknown, and charge 0 wasn't started from it. A formation energy has the Fermi level at the conduction edge, counts O from ½O₂ and H from ½H₂ at rest, and has Kumagai and Oba's correction for a charge's images. A level (q/q′) is the Fermi level at which those charges tie. Levels are counted from the same method's conduction edge in the perfect cell, with its atoms at rest, so a negative one is in the gap and a positive one in the band. That edge is at Γ, from a 2×2×2 mesh. Electrons that spread over more than a quarter of the atoms are the band's, and give no value. Atoms' shares and charges, lengths and harmonic wavenumbers are r²SCAN's. A free energy adds the ideal gas and three modes for each atom that comes or goes, and no other change in the film's vibrations or edges. To see whether the glass itself had relaxed, each full shell's form was undone, with any missing O put back in the best of up to 25 holes. A form one hop away wasn't, and may include such a gain. It's the end of one of the lowest few hops, and others may end lower. A metal counts as bonded to O and to H within 2.6 and 2.35 Å for Sn and 2.5 and 2.25 Å for Zn. A bond to O is broken or made if it passes that by 0.15 Å on both sides. Coordinates are in Å from the O, the vacant site, the H or the middle of two H.", "film's_making": "The film is modelled by 6 cubic and periodic cells of 152 atoms, with no surface and no hydrogen of their own. They're fully oxidised (Sn at +4, Zn at +2), so no cation dopes them, and they have no carriers. A learned potential cooled each from a melt, at 30 K/ps from 1,900 to 700 K, at no pressure. Its cations began mixed at random, and cells so small can't show whether they would separate. r²SCAN relaxed the cells to zero pressure, though a cube keeps a shear stress, mostly of 1 to 2 GPa, and aged them: it put a vacancy (neutral, and +2) or a proton at each O, or a hydride beside each metal atom, relaxed, undid that and relaxed again, and kept forms that were over 0.04 eV lower with no O–O or metal–metal bond. A wider search can still find lower ones. A sputtered or ALD film isn't made so, and its structure may differ.", "known_errors": "A random sample of defects was repeated, across some tens of amorphous oxides of In or Sn with various other cations. At the same structures, 34 r²SCAN levels differed in VASP by 0.03 eV, and 70 formation energies by 0.05 (root mean squares; 2 and 4% of the gap). From each method's conduction edge, 136 levels lay on average 0.53 eV higher in r²SCAN than in the RPA with G₀W₀'s edge, and 0.38 higher in HSE06 (20 and 14% of G₀W₀'s gap). DD-PBE0's and HISS's differed from the RPA's by 2 and 4% of it (root mean squares), though their gaps are 19 and 23% wider. None of those was a one-electron level, or that of a hydroxyl's own search. At 16 sites in ten oxides with other cations than In, Ga and Zn, about 50% more starts were added to r²SCAN's search for a hydroxyl at −1. Fourteen kept their energy within 0.05 eV. One came out 0.09 eV higher, and one 0.74 lower, which lowers its level by about a third of r²SCAN's gap. The following tests are of the same methods in amorphous In–Ga–Zn oxides. At 34 sites r²SCAN's search was repeated with twice the effort and another seed. Of their 60 forms, 49 kept their energy within 0.05 eV. Seven came out lower, by up to 0.4 eV (about 30% of r²SCAN's gap), and four higher, by up to 0.75. Forms in five compositions were relaxed again in cells eight times as large, in r²SCAN at the lower cutoff and with no new search. Some bare vacancies then gave their electrons to the band, and fell by 0.4 to 1.5 eV (30% of r²SCAN's gap or more), so the small cell can hold forms that a film wouldn't. They were all three neutral ones whose filled level lay within 0.3 eV of the conduction edge, three of 13 from there to 0.7, and seven of nine at +1 within 0.6, but none of 13 deeper forms. With electrons kept at the defect, 39 levels moved by 0.05 eV (root mean square; 4% of that gap), and 81 formation energies by 0.06, but 20 others, in which more than five atoms move over 0.5 Å, by 0.18 (15%). Those tests were made before the hydroxyl was searched at −1. With about twice the starts its energy stayed within 0.05 eV at 17 of 24 sites, fell at six, by up to 0.3 eV (about 25% of r²SCAN's gap), and rose at one, by 0.4. A site then also starts from the whole cell's other minima, which lowered about one in eight, by a median of 0.3 eV and up to 1.2. Others may be missed by as much. In cells eight times as large, 20 forms with two electrons trapped beside one H were relaxed again too. Five of the nine whose filled level lay over r²SCAN's conduction edge or within 0.3 eV of it gave them to the band, but none of 11 deeper ones. With their electrons kept, their levels moved by 0.05 eV (root mean square; 3% of r²SCAN's gap). With the hydroxyl, 13 r²SCAN levels differed in VASP by 0.02 eV (2% of the gap), and 11 lay on average 0.57 eV over the RPA's, HSE06's 0.36 over, DD-PBE0's 0.04 under and HISS's 0.06 over (19, 12, 1 and 2% of G₀W₀'s gap). The correction for images puts its whole charge at the H, which by a model of two point charges lowers its level by about 0.02 eV.", "lab_check": "Nothing that this method gives for defects in this film has been checked against measurements. Against six measured amorphous oxides with Sn or Mg, HSE06's gaps were on average 31% too narrow, and HISS's and DD-PBE0's 12 and 15% off (root mean squares). What follows is of the same method in oxides of In, Ga and Zn alone. We found no measured thermodynamic level or formation energy of this defect in an amorphous film, so those and their trends with composition are unchecked. r²SCAN and HSE06 make H a shallow donor in crystalline ZnO, In₂O₃ and β-Ga₂O₃, as H or muonium is observed to be, while DD-PBE0 and HISS put its (+1/−1) level 0.3 eV under β-Ga₂O₃'s conduction edge. In dense amorphous InGaZnO₄ each method makes the lowest H⁺ stabler than the lowest H⁻ up to the conduction edge, in all eight cells, and in HSE06 no neutral atom was stable at any of 58 sites, as measured carriers and muons imply. A hydroxyl beside two trapped electrons, which was searched after that check, is stabler than the cell's lowest H⁺ at the edge in one of them in DD-PBE0 and HISS, and in none in r²SCAN or HSE06. With no bar set, H⁻'s filled level there (at the 50 or so sites where it stood out from the valence band) was on average 27% shallower in HSE06 than a measured state that grows with H but may be OH's, and 3 to 6% deeper in HISS and DD-PBE0. Five of hydrogen's harmonic wavenumbers in crystalline ZnO and In₂O₃ were 5.3% from measured ones in r²SCAN (root mean square, with the stretches' anharmonicity taken out), which just misses our bar of 5%. HSE06's gap of amorphous InGaZnO₄ is 21% under measured ones, and DD-PBE0's and HISS's are 8 to 9% over.", "cell": {"atoms": "Sn38 Zn19 O95", "side_Å": 12.4, "film's_density_g/cm³": 6.33}, "site": "cell 5, site 134, an O that was chosen at random, apart from its cell's others", "cell's_gap_eV": {"r²SCAN": 1.01, "HSE06": 2.07, "DD-PBE0": 2.88, "HISS": 3.04, "HSE06, relaxed": 2.13}, "calculated_static_permittivity_in_the_correction": 14.4, "charges": [{"charge": "+1", "starting_structures": "59, of which 13 went to another place or bonding", "hydrogen_is": "a hydroxyl", "hydrogen": [{"nearest_O_Å": 0.972, "next_O_Å": 2.17, "between_those_O_Å": 2.68, "nearest_O's_metals": "Zn at 2.12 Å (4 O), Sn at 2.20 Å (6 O), Sn at 2.30 Å (7 O)", "Bader_charge_e": 0.6}], "from_the_chosen_site_Å": 3.22, "film's_change": {"furthest_move": "Zn by 0.35 Å"}, "atoms_within_3.5_Å_xyz": "H 0.00 0.00 0.00; O -0.43 -0.65 -0.59; O -1.13 0.22 1.85; Zn -1.58 -1.47 0.98; O 2.34 -1.07 -0.10; Sn 1.08 -2.01 -1.43; O -2.17 1.45 -0.86; Sn -1.23 0.40 -2.46; O 0.60 -0.68 -2.88; Sn -2.72 1.18 1.10; O 0.73 -3.17 0.26; O 2.43 1.86 1.26; Sn 2.05 -2.23 1.55; O -3.39 -0.70 0.36", "H's_wavenumbers_cm⁻¹": [3644, 907, 695], "formation_energy_eV": {"r²SCAN": -0.93, "HSE06": -0.77, "DD-PBE0": -0.42, "HISS": -0.39, "HSE06, relaxed": -0.71}, "of_which_the_images'_correction_in_r²SCAN_eV": 0.11, "a_lower_form_one_hop_away": {"hop": "the proton moves to another O", "barrier_in_r²SCAN_eV": 0.89, "formation_energy_eV": {"r²SCAN": -1.18, "HSE06": -1.05, "DD-PBE0": -0.71, "HISS": -0.7, "HSE06, relaxed": -0.99}}, "to_add_for_a_free_energy_eV": {"for its H, against 0.05 bar of H₂": {"100 °C": 0.44}}}, {"charge": "0", "searched_without": "any start from the hydroxyl beside trapped electrons, which with one electron may be a form too, and the lowest", "starting_structures": "2, of which 2 gave electrons to the conduction band", "no_form": "r²SCAN found none here, and the hybrids weren't tried."}, {"charge": "−1", "searched_as": "H⁻ on metal", "starting_structures": "45, of which 3 went to another place or bonding and 16 gave electrons to the conduction band", "hydrogen_is": "H on metal", "hydrogen": [{"nearest_O_Å": 2.493, "its_metals": "Sn at 1.73 Å (5 O)", "Bader_charge_e": -0.34}], "from_the_chosen_site_Å": 3.01, "film's_change": {"furthest_move": "O by 0.51 Å", "move_over_0.5_Å": "1 O", "bonds_made": "1 Zn–O"}, "atoms_within_3.5_Å_xyz": "H 0.00 0.00 0.00; Sn 0.70 -1.57 0.18; O 1.54 -0.80 -1.79; O -2.39 0.55 0.51; O -0.63 -1.89 1.63; O 1.31 2.31 -0.15; O 2.55 -0.46 0.66; O -1.54 -0.26 -2.20; Zn -2.59 -0.94 -0.75; Sn 2.58 0.94 -0.89; Zn -1.61 1.37 2.04; O -0.45 -2.69 -1.17; Sn -0.07 -1.55 -2.89", "H's_wavenumbers_cm⁻¹": [1816, 866, 622], "highest_filled_Kohn–Sham_level_with_over_8%_on_H,_where_near_or_over_the_valence_edge_eV": {"r²SCAN": -0.97, "HSE06": -1.83, "DD-PBE0": -2.61, "HISS": -2.66, "HSE06, relaxed": -1.89}, "formation_energy_eV": {"r²SCAN": 1.53, "HSE06": 1.47, "DD-PBE0": 1.11, "HISS": 1.12, "HSE06, relaxed": 1.41}, "of_which_the_images'_correction_in_r²SCAN_eV": 0.09, "to_add_for_a_free_energy_eV": {"for its H, against 0.05 bar of H₂": {"100 °C": 0.32, "250 °C": 0.44}}}, {"charge": "−1", "searched_as": "a hydroxyl beside two trapped electrons", "starting_structures": "125, of which 22 went to another place or bonding, 3 trapped their charge elsewhere in the film and 66 gave electrons to the conduction band", "hydrogen_is": "a hydroxyl", "hydrogen": [{"nearest_O_Å": 1.0, "next_O_Å": 1.68, "between_those_O_Å": 2.64, "nearest_O's_metals": "Sn at 2.05 Å (6 O), Sn at 2.22 Å (4 O)", "Bader_charge_e": 0.62}], "trapped_electrons": {"of_the_highest_filled_level": "Sn with 4 O has 24% (and gains 0.89 e), Zn with 5 O has 11% (and gains 0.20 e)", "closest_of_those_metals": "Sn–Zn at 2.65 Å, against 3.03 in the perfect film"}, "from_the_chosen_site_Å": 3.27, "film's_change": {"furthest_move": "O by 1.68 Å", "move_over_0.5_Å": "2 O and 1 Sn", "bonds_broken": "2 Sn–O and 1 Zn–O", "bonds_made": "2 Sn–O"}, "atoms_within_3.5_Å_xyz": "H 0.00 0.00 0.00; O -0.68 -0.70 0.20; O 1.50 0.65 -0.40; Sn 0.21 -2.11 -1.27; Sn -0.91 -0.71 2.24; Zn 1.95 1.18 1.35; O 0.88 0.13 2.60; Zn 2.59 -0.96 -1.05; O -1.70 1.24 2.21; O 0.43 0.30 -3.01; Sn 1.44 1.89 -2.03; O -1.53 -1.93 -2.33", "H's_wavenumbers_cm⁻¹": [3037, 1276, 859], "trapped_electrons'_Kohn–Sham_level_eV": {"r²SCAN": -0.2, "HSE06": -0.83, "DD-PBE0": -1.58, "HISS": -1.43, "HSE06, relaxed": -0.93}, "formation_energy_eV": {"r²SCAN": 0.74, "HSE06": 0.56, "DD-PBE0": 0.21, "HISS": 0.3, "HSE06, relaxed": 0.5}, "of_which_the_images'_correction_in_r²SCAN_eV": 0.1, "to_add_for_a_free_energy_eV": {"for its H, against 0.05 bar of H₂": {"100 °C": 0.44}}, "relaxed_at_+1,_in_r²SCAN_at_the_lower_cutoff": {"over_the_form_given_at_+1_eV": 0.44, "film's_furthest_atom_from_its_first_place_Å": 0.67}}], "level_(+1/−1)_from_the_conduction_edge_eV": {"r²SCAN": 0.84, "HSE06": 0.66, "DD-PBE0": 0.32, "HISS": 0.34, "HSE06, relaxed": 0.6}, "that_level_with_each_form_at_−1_eV": {"searched as H⁻ on metal": {"r²SCAN": 1.23, "HSE06": 1.12, "DD-PBE0": 0.77, "HISS": 0.76, "HSE06, relaxed": 1.06}, "searched as a hydroxyl beside two trapped electrons": {"r²SCAN": 0.84, "HSE06": 0.66, "DD-PBE0": 0.32, "HISS": 0.34, "HSE06, relaxed": 0.6}}, "that_level_with_the_lower_forms_one_hop_away_eV": {"r²SCAN": 0.96, "HSE06": 0.8, "DD-PBE0": 0.46, "HISS": 0.5, "HSE06, relaxed": 0.74}, "stable_charge_at_the_conduction_edge,_before_any_hop": {"r²SCAN": "+1", "HSE06": "+1", "DD-PBE0": "+1", "HISS": "+1", "HSE06, relaxed": "+1"}, "those_methods_agree_on_it": true, "notes": ["In the second form at −1, in r²SCAN, the highest filled level lies over the conduction edge or within 0.3 eV of it, so in a larger cell the band may take its electrons."], "note_on_the_runs": "A run of rough relaxations has up to four, with the time of all and the steps of the longest.", "run_times": ["rough r²SCAN relaxations of a search, in our DFT code, 66 runs (152 to 153 atoms): 66 to 2,398 s each on 4 vCPUs (AMD EPYC, AMD EPYC 9755, Intel Xeon).", "relaxations with a learned potential, and not DFT, 2 runs (153 atoms): 7 s each on one shared H100.", "r²SCAN relaxation and single point, in our DFT code, 4 runs (152 to 153 atoms): 180 to 212 s each on 8 vCPUs (AMD EPYC 9755).", "single points in HSE06, DD-PBE0, HISS, with the search for lower states, in our DFT code, 4 runs (152 to 153 atoms): 35 to 38 s each on one H100.", "HSE06 relaxation and single point, in our DFT code, 4 runs (152 to 153 atoms): 21 to 26 s each on one H100.", "r²SCAN force constants by finite differences, in our DFT code, 3 runs (153 atoms): 195 to 433 s each on 8 vCPUs (AMD EPYC 9755).", "the molecule H₂ in each method, in our DFT code (2 atoms): 115 s on 8 vCPUs (AMD EPYC 9755).", "single points in r²SCAN, HSE06, DD-PBE0, HISS, with the search for lower states, in our DFT code (152 atoms): 100 s on one H100.", "single points in HSE06, with the search for lower states, in our DFT code (152 atoms): 33 s on one H100."]}